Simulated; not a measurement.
{"formula": "Na2SeS", "space_group": "P-6m2", "property": "band gap", "method": {"name": "HSE06, without phonons or spin–orbit coupling, but for the values that name the coupling", "program": "dft", "known_error": "In our tests on 150 semiconductors to which it gave 1 to 4 eV, HSE06 missed the measured gap by 0.3 eV on average, and was up to about 1 eV too narrow in ionic ones."}, "notes": ["The change that spin–orbit coupling makes to the gap is from HSE06 made self-consistent with it.", "In our tests on 16 gaps under 4 eV, HSE06 with the coupling was 0.2 eV narrower than measured on average, and it can be 1 eV narrower in an ionic crystal."], "structure": {"cell": {"a": 4.559, "c": 10.501}, "sites": [["Na", "1a", 0, 0, 0], ["Na", "1d", "1/3", "2/3", 0.5], ["Na", "2i", "2/3", "1/3", 0.2418], ["Se", "2g", 0, 0, 0.3837], ["S", "2h", "1/3", "2/3", 0.1028]], "relaxed_in": "r²SCAN", "starting_structure": "a calculated one from the Open Quantum Materials Database"}, "values": {"band_gap_eV": 1.77, "gap_type": "direct", "valence_top_at": "Γ", "conduction_bottom_at": "Γ", "least_direct_gap_eV": 1.77, "band_gap_with_spin_orbit_eV": 1.65, "least_direct_gap_with_spin_orbit_eV": 1.65}, "ground_state": {"method": "r²SCAN", "program": "dft", "energy_above_hull_meV_per_atom": 6, "band_gap_eV": 1.13, "magnetic_order": "none"}, "run_times": {"this_property": ["HSE06 single point with band energies (8 atoms, 108 k-points, bands at 2 k-points): 23 s on 16 vCPUs (AMD EPYC).", "r²SCAN+SOC single point with band energies (8 atoms, 50 k-points, with a search for the band edges over many further k-points): 6 s on 16 vCPUs (AMD EPYC).", "HSE06+SOC single point (8 atoms, 108 k-points): 69 s on 16 vCPUs (AMD EPYC).", "Together these used 26 vCPU-minutes."]}}